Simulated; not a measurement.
{"formula": "SiC", "space_group": "P6_3mc", "property": "point defect", "of": {"defect": "Er on C's site", "site": ["C", "2a", 0, 0, 0.1874]}, "method": {"name": "r²SCAN supercell at one k-point, searched from several starting structures in PBEsol, corrected for its size, and set against HSE06's band edges, with the energies of the states that are stable or nearly so from a larger supercell of 184 atoms, with the 4f electrons of Er held in the core, as many as Er³⁺ has", "program": "VASP 6.6.1, with our DFT code for the band edges and the permittivity, and pydefect 0.10.1 for the correction", "known_error": "This sort of defect wasn't checked systematically, but donors' levels deeper than 0.1 eV were 0.4 eV from measured ones on average, and anion vacancies' 0.6 eV; any level at which the 4f shell of Er gains or loses an electron is missing, and so is any charge that needs one; formation energies were 0.5 eV off for Schottky and Frenkel pairs, nearly all in halides, and a like calculation of neutral oxygen vacancies was 0.8 eV off; those tests had no larger supercell."}, "notes": ["The 4f electrons of Er are held in the core, so any band edge, level or trapping that they would bring is left out.", "The remaining notes are on the crystal's structure and ground state.", "A crystal with this formula and space group has been made, but this one began from another, predicted structure, and needn't have the same arrangement of atoms.", "The gap in r²SCAN is typically 20 to 30% too narrow, by our tests."], "caution": "Some of these results are doubtful; see the notes after them.", "structure": {"cell": {"a": 3.078, "c": 10.076}, "sites": [["Si", "2a", 0, 0, 0], ["Si", "2b", "1/3", "2/3", 0.2501], ["C", "2a", 0, 0, 0.1874], ["C", "2b", "1/3", "2/3", 0.4381]], "relaxed_in": "r²SCAN", "starting_structure": "a calculated one from the Alexandria database"}, "values": {"host_band_gap_eV": 3.14, "stable_charges": [3, 2, 1, -1], "further_charges_may_be_stable": true, "transition_levels": [{"charges": "+3/+2", "above_valence_band_eV": 1.26, "below_conduction_band_eV": 1.88}, {"charges": "+2/+1", "above_valence_band_eV": 2.08, "below_conduction_band_eV": 1.06}, {"charges": "+1/-1", "above_valence_band_eV": 2.63, "below_conduction_band_eV": 0.52}], "formation_energy_with_fermi_level_at_valence_band_top_eV": {"+3": 5.88, "+2": 7.14, "+1": 9.22, "0": 11.89, "-1": 14.47}, "formation_energy_with_fermi_level_in_mid_gap_eV": 10.28, "growth_for_these_energies": {"favours_the_defect": "most", "chemical_potentials_from_elements_at_0_K_eV": {"Er": -1.67, "C": -0.47}, "in_equilibrium_with": ["solid ErSi from the Materials Project"]}, "unpaired_electrons_outside_4f_shells": {"+3": 0, "+2": 1, "+1": 0, "-1": 0}, "capture_of_a_carrier": {"charge_before": -1, "captures": "hole", "zero_phonon_line_eV": 2.58, "relaxation_energy_eV": 0.32, "mean_phonon_energy_meV": 66, "huang_rhys_factor": null, "classical_barrier_to_nonradiative_capture_eV": 4.04, "emission_peak_if_radiative_eV": 2.26, "emission_width_at_300_K_eV": 0.37}}, "ground_state": {"method": "r²SCAN", "program": "our DFT code", "energy_above_hull_meV_per_atom": 0, "magnetic_order": "none"}, "notes_on_the_results": {"notes": ["Charges from +3 to −1 were calculated, in a supercell of 96 atoms whose images lie 10.1 Å apart. There, at one mean-value k-point, away from Γ, VASP relaxed 43 defect structures with PBEsol, and then, with r²SCAN, the best at each charge that the defect held. A relaxation stops, often at its first step in the second functional, once it is predicted to gain under 4 meV more in the first or 8 meV in the second, and that gain is counted. One that runs out of steps may have up to 50 meV left. The size correction (after Kumagai and Oba) uses a static permittivity of 9.8 to 10.4 by axis. Each of two sites of C had its own search through the charges. The numbers here are for the site C1, on which the defect costs least in r²SCAN, to within 0.05 eV, at a charge of +1.", "Aligned by the mean electrostatic potential, HSE06's valence-band top lies 0.49 eV below r²SCAN's, and its conduction-band bottom 0.04 eV above r²SCAN's, whose gap is 2.61 eV with the supercell's settings. Unless it is said below, a deep level stays put while those edges move, so its depth changes by that edge's shift.", "With r²SCAN, VASP also relaxed the states that are stable or nearly so in a larger supercell, of 184 atoms whose images lie 13.0 Å apart, and corrected them likewise. That changed their energies by −0.07 eV at +3, −0.06 eV at +2, −0.04 eV at +1, +0.01 eV at 0 and −0.16 eV at −1. The results include those changes, while the structures, the relaxation that follows a capture and any other state's energy are the first cell's. Counting from the valence-band top, the first cell alone gave (+3/+2) at 1.25 eV; (+2/+1) at 2.06 eV; (+1/0) at 2.62 eV; (0/−1) at 2.75 eV.", "The level (+1/−1) takes more than one electron at once, but there the charge 0 lies 0.05 eV higher, so near that a negative U isn't shown.", "At a charge of −1, it has 5 C at 2.40 to 2.85 Å and 5 Si at 2.50 to 2.76 Å, where C had 4 Si at 1.89 Å, and lies 0.9 Å off the site, and 2 Si atoms have moved 1.0 Å away from the defect's site. At a charge of +1, it has 5 Si at 2.36 to 2.80 Å and 4 C at 2.39 to 2.87 Å, where C had 4 Si at 1.89 Å, and lies 0.9 Å off the site, and one Si atom has moved 1.1 Å away from the defect's site. At a charge of +2, with one unpaired electron and 44% of the atoms' spin on one Er, it has 4 Si at 2.34 to 2.67 Å and 4 C at 2.43 to 2.73 Å, where C had 4 Si at 1.89 Å, and lies 1.0 Å off the site, and one Si atom has moved 1.2 Å away from the defect's site. At a charge of +3, it has 4 Si at 2.33 to 2.74 Å and 4 C at 2.40 to 2.72 Å, where C had 4 Si at 1.89 Å, and lies 1.0 Å off the site, and one Si atom has moved 1.2 Å away from the defect's site.", "At a charge of −1 the defect can capture a hole from the valence-band top, which frees 2.58 eV. The atoms then move, by 20.9 amu^½ Å in mass-weighted distance, and give 0.32 eV to phonons, so the emission peaks at 2.26 eV. Of that relaxation, 0.08 eV is the correction for the cell's size, mostly for the ions' polarisation beyond it. The motion and its forces are only those within the cell. By the forces that set off that motion, the phonons' mean energy is 66 meV, and so the Huang–Rhys factor is 4.8. That makes the band 0.34 eV wide at half its height in the cold, and 0.37 eV at 300 K. The two states' parabolas cross 4.0 eV up, which is the classical barrier to capture without light. Any error in HSE06's gap passes into these energies. This capture is at the level (0/−1), 2.58 eV above the valence-band top and 0.56 eV below the conduction-band bottom. That isn't among the levels above, since the state at a charge of 0 misses being stable by 0.05 eV where it comes nearest. In that state, with one unpaired electron and 50% of the atoms' spin on two Si and one Er, it has 5 C at 2.42 to 2.87 Å and 5 Si at 2.47 to 2.76 Å, where C had 4 Si at 1.89 Å, and lies 1.0 Å off the site, and 2 Si atoms have moved 1.0 Å away from the defect's site. Stiff modes rule the phonons' mean energy, and far softer ones the atoms' motion, so that Huang–Rhys factor can't be trusted. This isn't the light of a transition within Er's own d or f shells, which wasn't calculated. In our tests in GaN, this method's emission peaks were 0.15 to 0.9 eV too low.", "The levels on the other site are only for information, and are from r²SCAN's energies in the first supercell, counted from HSE06's valence-band top. On C2 it costs 0.68 eV more in mid-gap, and has (+3/+2) at 1.05 eV; (+2/+1) at 1.53 eV; (+1/−1) at 2.45 eV.", "The supercell's shape and volume were held, and the strain around this Er reaches its images, so the formation energies may be too high or too low.", "The size correction reaches 1.8 eV in the first supercell, so the energy at a charge of +3 is less sure. No charge more positive than +3 was calculated, though it may reach one, so a level may be missing, and the formation energy too high. Only the nearest neighbours are listed, so longer bonds may be left out. An element's sites are numbered in the order in which the structure lists them. HSE06 often makes so wide a gap too narrow, by a few tenths of an eV or, in the widest, by over 2 eV, so levels may lie further from one edge or both than is given, and one just inside the true gap may be missed. The edges' error also passes into the formation energies of charged states, and of those with a shallow or localised carrier.", "This defect has settled charges or levels only in r²SCAN, so no other functional confirms them.", "Across a series of dopants on C's site in this crystal, r²SCAN, HSE06 and DD-RSH-CAM mostly agree on the trend of the levels that all three give as values. Among 26 dopants, 612 pairs of those levels have the same charges and lie at least 5% of the gap apart in some functional, and all three put 551 of these pairs in the same order. That leaves out any level that one of them doesn't settle, on which they may agree less. On whether a dopant can turn positive, negative, both or neither anywhere in the gap, they agree for 20 of the 24 whose stable charges all three give."]}, "run_times": {"this_property": ["Our DFT code, r²SCAN single point (8 atoms, 192 k-points): 10 s on 4 vCPUs (Intel Xeon).", "Our DFT code, HSE06 single point with band energies (8 atoms, 192 k-points, bands at 2 k-points): 10 s on 16 vCPUs (Intel Xeon).", "Our DFT code, r²SCAN single point with band energies (8 atoms, 300 k-points, bands at 4 k-points): 7 s on 4 vCPUs (Intel Xeon).", "Our DFT code, r²SCAN DFPT Γ-point phonons, permittivity and Born charges with their ground state (8 atoms, 192 k-points, further k-points of its own for the field's response): 13 s on 16 vCPUs (Intel Xeon).", "pydefect, finite-size charge corrections, 55 runs: 2 to 3 s each on 4 vCPUs, summing to 1.9 min.", "Its runs, timed or not, include those on the perfect crystal, and any on an element, but not those behind its hull of competing phases."]}}